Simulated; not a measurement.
{"formula": "CdAl4As4S", "space_group": "R3m", "property": "surface energy and band edges", "of": {"face": "(1 0 -1 1)", "terminations": ["Al, with As at 0.17 Å and Cd at 0.69 Å beneath it as cut", "S, with Al at 0.16 Å beneath it as cut"]}, "method": {"name": "r²SCAN on a slab", "program": "dft"}, "notes": ["The cut breaks 7.5 Al–As (2.46 Å) and 3.0 Cd–S (2.57 Å) bonds per nm², for the two new faces together.", "The slab's two sides differ, so its energy and stress are their means, and any pair of numbers is in the order of the terminations.", "The slab is bare and stoichiometric. A learned potential (PET-OMat) chose its cut.", "The remaining notes are on the crystal's structure and ground state.", "The gap in r²SCAN is typically 20 to 30% too narrow, by our tests."], "caution": "Some of these results are doubtful; see the notes after them.", "values": {"mean_surface_energy_J_per_m2": null, "ionisation_energy_eV": null, "electron_affinity_eV": null}, "structure": {"cell": {"a": 4.029, "c": 49.662}, "sites": [["Cd", "3a", 0, 0, 0], ["Al", "3a", 0, 0, 0.1995], ["Al", "3a", 0, 0, 0.4012], ["Al", "3a", 0, 0, 0.5988], ["Al", "3a", 0, 0, 0.8002], ["As", "3a", 0, 0, 0.1498], ["As", "3a", 0, 0, 0.549], ["As", "3a", 0, 0, 0.7505], ["As", "3a", 0, 0, 0.948], ["S", "3a", 0, 0, 0.3555]], "relaxed_in": "r²SCAN", "starting_structure": "a calculated one, made by putting other elements into a structure from the Materials Project or the Crystallography Open Database and relaxing it with the learned potential PET-OMat", "slab": {"atoms": 50, "thickness_A": 17.4, "surface_cell": {"a": 4.03, "b": 16.72, "gamma": 96.9}}}, "ground_state": {"method": "r²SCAN", "program": "dft", "energy_above_hull_meV_per_atom": 0, "magnetic_order": "none"}, "notes_on_the_results": {"notes": ["As cut, the slab has an electric field inside, from a polar cut or from charge that passes between its sides, and it wasn't relaxed. Another termination of this face needn't have one. Such a field tilts a slab's levels, and makes its energy depend on its thickness. So its figures are unreliable, and none is given as a value."], "on_the_method": {"known_error": "None applies, since it gives no value."}}, "run_times": {"this_property": ["The learned potential PET-OMat, first guess at the structure, which DFT may not use (10 atoms): 8 s on 4 vCPUs (Intel Xeon).", "The learned potential PET-OMat, screening and relaxations of candidate slabs, 5 runs (at most 128 atoms): from 49 s (1 face) to 3.8 min (14 faces) on 16 vCPUs, summing to 8.0 min.", "r²SCAN relaxation in a fixed cell (60 atoms, 3 k-points, cell with vacuum, 6 steps): 80 s on 4 vCPUs (Intel Xeon 6975P-C).", "r²SCAN relaxation in a fixed cell (90 atoms, 3 k-points, cell with vacuum, 5 steps): 70 s on 16 vCPUs (AMD EPYC).", "r²SCAN single point, 8 runs: from 14 s (10 atoms, 72 k-points) to 1.7 min (60 atoms, 6 k-points, cell with vacuum) on 4 vCPUs, summing to 4.7 min.", "r²SCAN single point, 18 runs: from 24 s (40 atoms, 15 k-points, cell with vacuum) to 5.8 min (100 atoms, 28 k-points, cell with vacuum) on 16 vCPUs (AMD EPYC), summing to 34 min.", "r²SCAN single point with band energies (90 atoms, 6 k-points, bands at 17 k-points, cell with vacuum): 3.2 min on 16 vCPUs (AMD EPYC).", "r²SCAN single point with band energies, 2 runs (10 atoms, bands at 1 k-point): 8 s (25 k-points) and 10 s (49 k-points) on 4 vCPUs (AMD EPYC).", "HSE06 single point with band energies (10 atoms, 49 k-points, bands at 1 k-point): 74 s on 16 vCPUs (Intel Xeon).", "HSE06 single point (60 atoms, 2 k-points, cell with vacuum): 18 min on 16 vCPUs (AMD EPYC).", "Together these used 18 vCPU-hours.", "These runs were for 8 cuts of its faces together."]}}